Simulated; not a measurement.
{"material": "amorphous SiO₂/largely crystalline HfO₂ with an oxide layer of 50% Rb and 50% Ta", "family": "dipole layers between amorphous silica and largely crystalline hafnia", "design": {"dopant": "Rb", "codopant": "Ta", "share": 50}, "added_cations_1e14_per_cm2": {"Rb": 3.63, "Ta": 3.63}, "method": "Learned potentials made this structure. NEP89 quenched the two films, and PET-MAD relaxed them, and then, with every mass set to 25 u, melted the middle of the stack at 5000 K, held it at 3200 K for 4.5 ps, cooled it to 1400 K in 9 ps and then to 100 K, and relaxed it. r²SCAN at 500 eV (PAW, Γ point, dipole correction) then relaxed it for up to 12 steps, towards 0.12 eV/Å. Atoms tagged 0 stayed where the potentials put them, and those tagged 2 moved as one body. The undoped stacks' and crystalline oxides' values were calculated beforehand in the DFT code, with the same PAW files. A threshold shift is the vacuum step of a blank, which is the same stack with a layer of HfO₂, less this stack's.", "check_against_measurements": "This method missed its check: for six elements, differences between mean shifts were 0.32 V off, where 0.25 was allowed and predicting no change gives 0.44. That supports a large change's direction, and not its size. The other quantities are unchecked. No measured shift was compared for Rb.", "limits": "There is no silicon channel, gate metal or fixed charge, and the layer was put at the interface by hand. The potentials have no explicit long-range electrostatics. PET-MAD's energies favour large dipoles more than r²SCAN's do, so it probably exaggerates differences between layers. The slab's free faces can set its gap. The melt's height is fixed by an assumed volume for each oxide, which the added thickness mostly repeats.", "note": "This is one small glass. Its step scatters from glass to glass by 0.6 to 1.2 V, depending on the layer, so only the mean of many is a prediction. A state's shares are as the DFT code divides it among the atoms, and another division would give other shares.", "zero_of_the_shifts": "The blank only adds HfO₂ to HfO₂, which should shift nothing, yet its vacuum step lies 0.26 ± 0.05 V from that of the stack with no layer, for an unknown cause. So the zero of these shifts is unsure by about that much, and those from the blank were mostly more negative than the measured ones.", "threshold_shift_of_all_cells_V": {"mean": -1.18, "standard_error": 0.084, "cells": 128, "mean_from_the_stack_with_no_layer": -0.916}, "r2SCAN": {"vacuum_step_hafnia_less_silica_eV": -0.133, "slab_gap_eV": 3.61, "highest_filled_state_shares": {"O": 0.94, "Si": 0.0, "Hf": 0.04, "Ta": 0.01, "Rb": 0.01}, "lowest_empty_state_shares": {"O": 0.35, "Si": 0.01, "Hf": 0.12, "Ta": 0.51, "Rb": 0.01}, "threshold_shift_V": -0.957, "largest_force_left_eV_per_angstrom": 0.065, "dopants": {"Rb": {"effective_coordination_number": 4.69, "oxygen_bond_angstrom": 2.867, "share_of_its_oxygens_on_Si": 0.5, "share_of_its_oxygens_on_Hf": 0.5}, "Ta": {"effective_coordination_number": 5.44, "oxygen_bond_angstrom": 1.981, "share_of_its_oxygens_on_Si": 0.0, "share_of_its_oxygens_on_Hf": 0.96}}, "Si_O_Si_bridges": 47, "oxygens_on_one_Si": 2, "O_O_bonds": 0}, "structure_from_the_learned_potentials": {"cell_angstrom": [10.5, 10.5, 30.0], "elements": "O O O Si O O Si Si O O O O O O Si O O Si Si O O O Si O O Si Si Si Si O O O Si Si O O O O O O O O O Si O Si O O O O O O Si Si Si O Si O Si O Si O O Si O Si Si O O O O O O O Hf Hf O O O Hf O O O Hf O Hf Hf O O O O Hf O Hf O O Hf O Hf O Hf O O Hf O Hf O O O O O O Hf O O O O Hf Hf Hf O O O O O Hf O Hf O O O Hf Hf Hf O O Hf O Hf O O O O O O O Ta Ta Rb O Rb O O O O O O Ta O Ta O Rb O Rb", "tags": "01010100010011000111100111110000001010000111001100110011100000001111001121211112211112222111111121111222212212222111221122211112121121122122112111111111111111111111", "positions_angstrom": [[1.491, 1.993, 9.018], [2.32, 4.15, 10.417], [9.067, 2.102, 5.512], [4.698, 9.282, 11.926], [9.126, 8.83, 7.67], [2.798, 5.696, 12.442], [10.117, 4.784, 8.394], [3.852, 3.66, 6.681], [1.049, 8.034, 7.736], [4.736, 8.806, 10.383], [8.272, 7.332, 5.669], [5.706, 0.946, 8.239], [7.316, 2.072, 9.95], [0.322, 10.111, 9.319], [5.2, 6.271, 7.295], [8.322, 10.027, 5.474], [3.523, 3.583, 8.241], [0.786, 0.931, 10.118], [2.201, 4.213, 12.03], [0.633, 4.268, 12.393], [8.82, 8.711, 11.931], [2.605, 4.09, 5.768], [10.39, 8.672, 8.672], [1.953, 0.56, 11.219], [9.252, 6.111, 11.941], [9.148, 1.83, 12.368], [7.619, 9.798, 11.55], [9.758, 4.578, 11.59], [1.323, 4.971, 6.143], [8.034, 4.657, 5.866], [4.728, 7.453, 6.29], [4.507, 6.543, 8.743], [7.152, 0.854, 8.99], [3.943, 8.838, 6.585], [2.622, 7.366, 10.319], [4.949, 4.838, 6.591], [10.0, 4.63, 9.985], [9.481, 3.463, 7.69], [6.614, 1.457, 5.793], [8.233, 0.871, 7.771], [0.058, 4.29, 5.404], [7.373, 9.95, 9.955], [2.89, 2.797, 12.57], [3.84, 7.895, 9.389], [1.112, 4.947, 7.771], [1.286, 8.006, 6.124], [10.153, 1.555, 11.084], [3.842, 2.067, 10.303], [4.82, 10.1, 6.159], [6.773, 6.34, 7.557], [8.706, 3.445, 12.093], [10.107, 7.669, 9.916], [9.26, 3.594, 6.072], [5.319, 1.043, 6.649], [2.753, 2.932, 9.443], [3.593, 8.243, 12.629], [3.244, 1.431, 11.676], [9.29, 6.03, 7.754], [9.034, 8.709, 6.045], [0.013, 8.662, 5.396], [8.076, 6.075, 6.673], [2.578, 8.879, 5.735], [1.52, 6.485, 5.646], [8.101, 0.973, 6.148], [6.275, 9.173, 12.355], [2.459, 7.233, 11.934], [9.905, 7.571, 11.516], [0.898, 7.64, 12.235], [3.565, 8.89, 8.164], [4.25, 2.17, 6.252], [4.278, 0.332, 12.279], [7.946, 0.709, 12.274], [6.956, 5.479, 23.898], [8.53, 9.719, 18.336], [4.244, 5.716, 23.998], [4.757, 9.264, 20.299], [5.458, 5.191, 18.38], [7.026, 9.976, 20.318], [8.075, 7.177, 19.339], [4.36, 1.813, 24.037], [8.268, 0.364, 24.04], [3.31, 3.364, 17.973], [2.978, 5.954, 18.721], [9.302, 8.485, 16.891], [5.669, 2.061, 18.158], [7.025, 7.406, 23.212], [1.462, 3.672, 22.429], [5.322, 7.429, 24.431], [0.042, 3.596, 24.017], [9.672, 6.556, 16.079], [2.841, 8.913, 19.337], [6.083, 7.281, 17.959], [1.578, 5.182, 16.489], [9.954, 1.397, 15.953], [8.397, 1.441, 21.693], [4.854, 0.728, 20.302], [9.618, 9.186, 23.833], [3.395, 9.517, 21.895], [1.549, 7.272, 19.39], [2.644, 6.616, 21.075], [9.718, 1.783, 20.041], [8.084, 8.164, 24.604], [8.371, 6.289, 22.067], [9.234, 5.216, 23.592], [5.751, 2.063, 22.604], [1.43, 10.434, 18.885], [2.774, 2.222, 22.956], [4.954, 5.503, 22.183], [8.408, 4.744, 18.239], [2.39, 5.128, 23.435], [3.039, 0.105, 24.197], [8.543, 9.12, 22.123], [6.446, 3.984, 22.45], [7.403, 7.844, 16.618], [7.914, 1.897, 19.164], [5.617, 9.322, 18.253], [10.317, 6.876, 24.078], [4.233, 9.043, 23.667], [3.707, 2.206, 19.639], [6.812, 3.684, 18.937], [4.691, 3.763, 24.512], [5.552, 0.124, 24.158], [8.079, 3.403, 23.496], [7.522, 4.302, 20.756], [5.154, 3.684, 20.36], [9.232, 5.54, 20.197], [0.002, 7.421, 20.705], [9.445, 1.908, 23.374], [4.224, 0.847, 15.518], [0.266, 0.458, 23.985], [2.757, 3.96, 20.749], [3.583, 5.104, 16.904], [6.888, 0.223, 22.532], [8.854, 8.87, 20.157], [0.217, 5.836, 18.708], [2.937, 7.456, 23.893], [1.747, 0.326, 22.464], [7.692, 0.904, 16.645], [1.354, 6.934, 22.686], [5.859, 8.877, 22.264], [0.388, 1.944, 21.934], [0.116, 5.225, 22.027], [0.896, 8.902, 22.8], [10.448, 10.26, 20.353], [4.692, 6.798, 16.538], [9.913, 9.859, 15.708], [6.862, 0.477, 18.25], [3.168, 2.039, 16.335], [2.98, 8.945, 15.872], [10.089, 3.656, 20.08], [6.332, 2.019, 14.449], [3.92, 3.672, 15.531], [0.037, 1.248, 18.102], [5.117, 7.173, 19.971], [0.561, 8.6, 18.094], [9.617, 1.718, 13.895], [9.704, 3.427, 16.231], [10.232, 5.052, 16.992], [1.456, 1.648, 15.695], [4.103, 5.435, 20.218], [2.974, 0.915, 17.989], [6.244, 4.289, 10.075], [2.17, 1.074, 20.439], [7.05, 6.781, 14.236]]}, "structure_after_r2SCAN": {"cell_angstrom": [10.5, 10.5, 30.0], "elements": "O O O Si O O Si Si O O O O O O Si O O Si Si O O O Si O O Si Si Si Si O O O Si Si O O O O O O O O O Si O Si O O O O O O Si Si Si O Si O Si O Si O O Si O Si Si O O O O O O O Hf Hf O O O Hf O O O Hf O Hf Hf O O O O Hf O Hf O O Hf O Hf O Hf O O Hf O Hf O O O O O O Hf O O O O Hf Hf Hf O O O O O Hf O Hf O O O Hf Hf Hf O O Hf O Hf O O O O O O O Ta Ta Rb O Rb O O O O O O Ta O Ta O Rb O Rb", "tags": "01010100010011000111100111110000001010000111001100110011100000001111001121211112211112222111111121111222212212222111221122211112121121122122112111111111111111111111", "positions_angstrom": [[1.491, 1.993, 9.018], [2.313, 4.171, 10.403], [9.067, 2.102, 5.512], [4.7, 9.281, 11.894], [9.126, 8.83, 7.67], [2.783, 5.72, 12.411], [10.117, 4.784, 8.394], [3.852, 3.66, 6.681], [1.049, 8.034, 7.736], [4.767, 8.771, 10.362], [8.272, 7.332, 5.669], [5.706, 0.946, 8.239], [7.306, 2.095, 9.923], [0.351, 10.105, 9.287], [5.2, 6.271, 7.295], [8.322, 10.027, 5.474], [3.523, 3.583, 8.241], [0.766, 0.942, 10.079], [2.176, 4.237, 12.022], [0.602, 4.305, 12.36], [8.829, 8.772, 11.922], [2.605, 4.09, 5.768], [10.39, 8.672, 8.672], [1.874, 0.62, 11.241], [9.244, 6.172, 11.918], [9.095, 1.915, 12.172], [7.612, 9.839, 11.548], [9.739, 4.645, 11.564], [1.323, 4.971, 6.143], [8.034, 4.657, 5.866], [4.728, 7.453, 6.29], [4.507, 6.543, 8.743], [7.152, 0.854, 8.99], [3.943, 8.838, 6.585], [2.606, 7.389, 10.309], [4.949, 4.838, 6.591], [10.029, 4.683, 9.973], [9.481, 3.463, 7.69], [6.614, 1.457, 5.793], [8.233, 0.871, 7.771], [0.058, 4.29, 5.404], [7.377, 9.969, 9.943], [2.875, 2.83, 12.542], [3.834, 7.891, 9.388], [1.112, 4.947, 7.771], [1.286, 8.006, 6.124], [10.049, 1.607, 10.878], [3.815, 2.06, 10.299], [4.82, 10.1, 6.159], [6.773, 6.34, 7.557], [8.621, 3.535, 11.945], [10.091, 7.688, 9.913], [9.26, 3.594, 6.072], [5.319, 1.043, 6.649], [2.739, 2.941, 9.447], [3.603, 8.246, 12.602], [3.205, 1.443, 11.684], [9.29, 6.03, 7.754], [9.034, 8.709, 6.045], [0.013, 8.662, 5.396], [8.076, 6.075, 6.673], [2.578, 8.879, 5.735], [1.52, 6.485, 5.646], [8.101, 0.973, 6.148], [6.275, 9.196, 12.323], [2.448, 7.255, 11.931], [9.909, 7.626, 11.516], [0.896, 7.688, 12.22], [3.565, 8.89, 8.164], [4.25, 2.17, 6.252], [4.23, 0.306, 12.201], [7.919, 0.767, 12.233], [7.451, 5.867, 23.378], [8.969, 10.077, 17.846], [4.739, 6.104, 23.478], [5.163, 9.579, 19.76], [5.876, 5.564, 17.979], [7.58, 10.383, 19.815], [8.539, 7.568, 18.833], [4.855, 2.201, 23.517], [8.763, 0.752, 23.52], [3.71, 3.736, 17.436], [3.433, 6.33, 18.209], [9.745, 8.83, 16.403], [6.146, 2.511, 17.547], [7.52, 7.794, 22.691], [1.957, 4.06, 21.908], [5.817, 7.817, 23.91], [0.537, 3.984, 23.497], [10.098, 6.917, 15.525], [3.303, 9.277, 18.8], [6.61, 7.61, 17.514], [1.995, 5.559, 15.966], [10.225, 1.721, 15.618], [8.878, 1.84, 21.199], [5.484, 1.049, 19.47], [10.113, 9.574, 23.313], [3.903, 9.958, 21.361], [2.005, 7.623, 18.87], [3.122, 7.017, 20.551], [10.169, 2.184, 19.561], [8.579, 8.552, 24.084], [8.866, 6.677, 21.546], [9.729, 5.604, 23.071], [6.246, 2.451, 22.084], [1.892, 10.816, 18.385], [3.269, 2.61, 22.435], [5.449, 5.891, 21.663], [8.804, 5.154, 17.671], [2.885, 5.516, 22.914], [3.534, 0.493, 23.677], [9.038, 9.508, 21.602], [6.941, 4.372, 21.929], [7.855, 8.204, 16.127], [8.317, 2.295, 18.768], [6.098, 9.619, 17.753], [10.812, 7.264, 23.557], [4.728, 9.431, 23.147], [4.223, 2.575, 19.027], [7.274, 4.057, 18.427], [5.186, 4.151, 23.992], [6.047, 0.512, 23.637], [8.574, 3.791, 22.976], [7.986, 4.717, 20.236], [5.622, 3.995, 19.857], [9.696, 5.923, 19.7], [0.48, 7.8, 20.202], [9.94, 2.296, 22.854], [4.532, 1.289, 14.897], [0.761, 0.846, 23.464], [3.243, 4.361, 20.208], [3.983, 5.482, 16.387], [7.383, 0.611, 22.011], [9.401, 9.246, 19.648], [0.639, 6.239, 18.173], [3.432, 7.844, 23.373], [2.242, 0.714, 21.944], [8.187, 1.329, 16.303], [1.849, 7.322, 22.166], [6.354, 9.265, 21.744], [0.883, 2.346, 21.391], [0.6, 5.593, 21.486], [1.391, 9.29, 22.28], [10.97, 10.671, 19.885], [5.22, 7.085, 16.048], [10.367, 10.205, 15.256], [7.271, 0.837, 17.931], [3.48, 2.442, 15.771], [3.696, 9.361, 15.611], [10.531, 4.052, 19.498], [6.764, 2.637, 14.448], [4.3, 4.085, 14.988], [0.466, 1.631, 17.666], [5.588, 7.572, 19.48], [0.982, 8.993, 17.649], [9.727, 1.914, 13.62], [10.083, 3.814, 15.708], [10.634, 5.43, 16.463], [1.756, 2.061, 15.218], [4.582, 5.782, 19.709], [3.394, 1.281, 17.402], [6.028, 4.191, 10.254], [2.747, 1.44, 19.903], [7.229, 6.86, 13.996]]}, "run_times": ["melt and quench of 2 cells with the learned potential PET-MAD, 64 runs (164 atoms): 2,657 to 6,683 s each on 4 vCPUs (AMD EPYC, Intel Xeon).", "r²SCAN relaxation, 128 runs (164 atoms): 102 to 1,099 s each on 16 vCPUs (AMD EPYC, Intel Xeon).", "HSE06 single point, 4 runs (164 atoms): 450 to 1,037 s each on 16 vCPUs (AMD EPYC, Intel Xeon)."]}